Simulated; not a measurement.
{"formula": "BaAg2SiS4", "space_group": "I222", "property": "lattice thermal conductivity", "of": {"temperature_K": 300}, "method": {"name": "the phonons' Boltzmann equation with three-phonon, four-phonon and isotope scattering, and wave-like tunnelling between branches, on forces from r²SCAN", "program": "The DFT code, phono3py 4.13 and FourPhonon 1.3, with our own scripts for the force constants", "known_error": "In our tests near 300 K, some in PBEsol, crystals that were too anharmonic for this method or had imaginary modes came out at 0.3 to 4 times the measured value."}, "notes": ["The crystal is taken as perfectly ordered, and any mixing of its elements on one kind of site, as in a solid solution, would usually lower the conductivity, and greatly if their masses differ widely.", "Wavevectors q are in the reciprocal axes of the conventional cell.", "The remaining notes are on the crystal's structure and ground state.", "r²SCAN puts Cu's and Ag's filled d levels too high, so such a compound's gap is typically 0.6 to 1.1 eV too narrow, and can close."], "caution": "Some of these results are doubtful; see the notes after them.", "values": {"conductivity_W_per_m_K": null}, "structure": {"cell": {"a": 6.692, "b": 6.915, "c": 8.014}, "sites": [["Ag", "4i", 0, 0, 0.2962], ["Ba", "2b", 0.5, 0, 0], ["Si", "2d", 0, 0.5, 0], ["S", "8k", 0.1831, 0.3179, 0.151]], "relaxed_in": "r²SCAN", "starting_structure": "a calculated one, made by putting other elements into a structure from the Materials Project or the Crystallography Open Database and relaxing it with the learned potential PET-OMat"}, "ground_state": {"method": "r²SCAN", "program": "dft", "energy_above_hull_meV_per_atom": 0, "magnetic_order": "none"}, "notes_on_the_results": {"notes": ["The conductivity isn't settled, since at 300 K the calculated widths of its phonons are on average 10.1% of their frequencies, and we trust this perturbation theory only up to 8%. Without four-phonon scattering, whose calculated rates are unsure once they are so high, the mean width would be 4.7%. The fitted force constants give no imaginary phonon.", "The solution itself came to 0.51 W/(m K), as a mean over directions. That and the figures below may be far off, and count as no values. In our tests, crystals that were too anharmonic mostly came out at 0.4 to 0.9 times their measured conductivities, but CuI at 4 times. The force constants were fitted to the forces in 178 randomly displaced supercells, with Born charges found by perturbation theory with r²SCAN.", "By direction, the solution came to 0.69 W/(m K) along a, 0.40 along b and 0.45 along c.", "The heat capacity is 1.61 MJ/(m³ K). In displacements as large as classical thermal motion's, the cubic forces are 20% of the harmonic ones. The strongest bonds set that figure, which says little of a loosely held atom. Over all the modes, most of which carry little heat, the phonons' widths are on average 10.1% of their frequencies, and would be 4.7% without four-phonon scattering. Four-phonon collisions make 27% of the scattering of those that carry the heat.", "Half of the heat is carried by phonons below 56 cm⁻¹, and nine tenths below 213, in a spectrum that reaches 534 and whose widest gap runs from 395 to 491. Half is carried by free paths of over 2.0 nm, in modes that hold 2.2% of the heat capacity. Half is carried by phonons that are faster than 1.6 km/s, and half by those that live longer than 1.7 ps. These medians follow whichever modes still carry the heat, so more scattering can raise them.", "By frequency, in steps of 50 cm⁻¹ from zero, the shares of the heat are 48, 27, 6, 7, 3 and 4%, with 4% above 300. By branch, counted from the lowest at each wavevector, the first 6 carry 13, 26, 7, 3, 4 and 5%, and the other 18 together 42%.", "These are the 8 modes with the largest shares of the heat on this mesh of 1,458 wavevectors, each with its number of equivalent wavevectors, its frequency, speed and lifetime, and their joint share: branch 2 at q = (0, 0, 1/9), ×2, 10 cm⁻¹, 2.1 km/s, 69 ps, 4.5%; branch 1 at q = (1/9, 0, 0), ×2, 10 cm⁻¹, 2.0 km/s, 32 ps, 2.4%; branch 2 at q = (1/9, 1/9, 0), ×4, 16 cm⁻¹, 2.0 km/s, 22 ps, 2.4%; branch 2 at q = (0, 1/9, 1/9), ×4, 16 cm⁻¹, 2.2 km/s, 17 ps, 2.4%; branch 2 at q = (1/9, 0, 0), ×2, 14 cm⁻¹, 2.2 km/s, 25 ps, 2.2%; branch 2 at q = (1/9, 1/9, 1/9), ×8, 18 cm⁻¹, 1.9 km/s, 12 ps, 2.1%; branch 1 at q = (1/9, 0, 1/9), ×4, 14 cm⁻¹, 1.9 km/s, 18 ps, 1.9%; branch 2 at q = (0, 1/9, 0), ×2, 12 cm⁻¹, 2.3 km/s, 20 ps, 1.7%. The modes nearest Γ also stand for the longer waves that the mesh misses, so their shares, and those of the lowest frequencies, depend on the mesh. The four-phonon rates are sampled at random, so the lifetime and share of a mode that is scattered mostly that way can be far off.", "It would be 51% higher without four-phonon scattering, 1% higher with one isotope of each element, and the same by relaxation times, which treat every collision as resisting the flow. Tunnelling between modes gives 33% of it, or 0.17 W/(m K), which is left out of the shares of the heat above. Our own correction for the longest sound waves, which phono3py's mesh samples poorly, gives 7% of the conductivity. In grains of 100 nm, whose walls scatter every phonon, it is 0.47 W/(m K), or 92% as much. That includes 0.17 W/(m K) of tunnelling, which was calculated again with the walls' scattering added to the modes' widths. Of the heat in those grains, tunnelling aside, half is carried below 65 cm⁻¹ and nine tenths below 221, and the lowest three branches carry 39%. With tunnelling, the conductivity within such a grain is 0.64 W/(m K) along a, 0.37 along b and 0.40 along c. Tunnelling isn't calculated again for the mean values without four-phonon scattering and with one isotope of each element, but is held at 0.17 W/(m K).", "By the fitted force constants, the lowest optical mode at Γ is 30 cm⁻¹, moving the atoms mostly along c, with 100% of its kinetic energy on Ag; and the lowest mode of the waves that double the cell, at q = (1/2, 1/2, 0), is 29 cm⁻¹, moving the atoms mostly along c, with 80% of its kinetic energy on Ag and 16% on Ba. Under 40 cm⁻¹ the fit can be off by tens of cm⁻¹, and can hide a weak instability. A mode can be low because its atoms are heavy, so these shares needn't show which atom is held most loosely.", "At 300 K its phonons are strongly damped. Heat then also shifts their frequencies, which is left out, and can change the value by a third or more.", "A separate calculation of its harmonic spectrum, by frozen waves, found no imaginary mode at its own wavevectors."]}, "run_times": {"this_property": ["Drawing of randomly displaced supercells: 2 s on 4 vCPUs (AMD EPYC).", "r²SCAN single point, 102 runs: from 5 s (40 atoms, 2×2×2 k-mesh) to 17 s (40 atoms, 16 k-points) on 16 vCPUs (AMD EPYC), summing to 17 min.", "r²SCAN single point, 80 runs: from 14 s (24 atoms, 12 k-points) to 25 s (32 atoms, 9 k-points) on 4 vCPUs (AMD EPYC), summing to 26 min.", "r²SCAN DFPT permittivity and Born charges with their ground state (8 atoms, 96 k-points, further k-points of its own for the field's response): 15 s on 16 vCPUs (AMD EPYC).", "phono3py and FourPhonon, phonon Boltzmann transport with three-phonon scattering and randomly sampled four-phonon processes, after a fit of force constants to given forces (8 atoms, 1,458 three-phonon q-points): 5.7 min on 16 vCPUs (AMD EPYC).", "Together these used 7.8 vCPU-hours."]}}